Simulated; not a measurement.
{"formula": "Sr5Ga2F16", "space_group": "Ccce", "property": "lattice thermal conductivity", "of": {"temperature_K": 600}, "method": {"name": "the phonons' Boltzmann equation with three-phonon, four-phonon and isotope scattering, and wave-like tunnelling between branches, on forces from r²SCAN", "program": "The DFT code, phono3py 4.13 and FourPhonon 1.3, with our own scripts for the force constants", "known_error": "In our tests near 300 K, some in PBEsol, crystals that were too anharmonic for this method or had imaginary modes came out at 0.3 to 4 times the measured value."}, "notes": ["The crystal is taken as perfectly ordered, and any mixing of its elements on one kind of site, as in a solid solution, would usually lower the conductivity, and greatly if their masses differ widely.", "An element's sites are numbered in the order in which the structure lists them.", "Wavevectors q are in the reciprocal axes of the conventional cell. After ≡ comes the shortest equivalent one.", "The remaining notes are on the crystal's structure and ground state.", "The gap of a halide in r²SCAN is typically 25 to 35% too narrow, by our tests."], "caution": "Some of these results are doubtful; see the notes after them.", "values": {"conductivity_W_per_m_K": null}, "structure": {"origin_choice": 2, "cell": {"a": 7.525, "b": 12.625, "c": 14.233}, "sites": [["Sr", "4a", 0, 0.25, 0.25], ["Sr", "8g", 0, 0.25, 0.5335], ["Sr", "8h", 0.25, 0, 0.118], ["Ga", "8h", 0.25, 0, 0.3678], ["F", "16i", 0.0428, 0.0871, 0.8694], ["F", "16i", 0.1405, 0.0816, 0.4625], ["F", "16i", 0.167, 0.0872, 0.2715], ["F", "16i", 0.1894, 0.198, 0.1011]], "relaxed_in": "r²SCAN", "starting_structure": "a guess, made by putting other elements into another crystal's structure, and relaxing or resizing it with learned potentials"}, "ground_state": {"method": "r²SCAN", "program": "dft", "energy_above_hull_meV_per_atom": 4, "magnetic_order": "none"}, "notes_on_the_results": {"notes": ["The conductivity isn't settled, since at 600 K the calculated widths of its phonons are on average 20.6% of their frequencies, counting none as over 100%, and we trust this perturbation theory only up to 8%. The fitted force constants give no imaginary phonon.", "The solution itself came to 0.80 W/(m K), as a mean over directions. That and the figures below may be far off, and count as no values. In our tests, crystals that were too anharmonic mostly came out at 0.4 to 0.9 times their measured conductivities, but CuI at 4 times. The force constants were fitted to the forces in 36 randomly displaced supercells, with Born charges found by perturbation theory with r²SCAN.", "By direction, the solution came to 0.82 W/(m K) along a, 0.82 along b and 0.76 along c.", "The heat capacity is 2.71 MJ/(m³ K). In displacements as large as classical thermal motion's, the cubic forces are 29% of the harmonic ones. The strongest bonds set that figure, which says little of a loosely held atom. Over all the modes, most of which carry little heat, the phonons' widths are on average 20.6% of their frequencies. Four-phonon collisions make 26% of the scattering of those that carry the heat.", "Half of the heat is carried by phonons below 73 cm⁻¹, and nine tenths below 317, in a spectrum that reaches 584. Half is carried by free paths of over 0.54 nm, in modes that hold 2.2% of the heat capacity. Half is carried by phonons that are faster than 1.7 km/s, and half by those that live longer than 0.32 ps. These medians follow whichever modes still carry the heat, so more scattering can raise them.", "By frequency, in steps of 50 cm⁻¹ from zero, the shares of the heat are 37, 26, 15, 6, 2, 3, 4, 1 and 2%, with 4% above 450. By branch, counted from the lowest at each wavevector, the first 6 carry 6, 8, 7, 2, 3 and 13%, and the other 132 together 60%.", "These are the 8 modes with the largest shares of the heat on this mesh of 90 wavevectors, each with its number of equivalent wavevectors, its frequency, speed and lifetime, and their joint share: branch 6 at q = (0, 1/3, 0), ×2, 48 cm⁻¹, 5.2 km/s, 1.2 ps, 6.5%; branch 2 at q = (0, 1/3, 0), ×2, 24 cm⁻¹, 2.5 km/s, 5.1 ps, 6.4%; branch 1 at q = (1/5, 0, 0), ×2, 17 cm⁻¹, 1.9 km/s, 4.0 ps, 3.0%; branch 8 at q = (0, 1/3, 1/3), ×4, 60 cm⁻¹, 3.4 km/s, 0.64 ps, 2.5%; branch 3 at q = (0, 1/3, 1/3), ×4, 35 cm⁻¹, 2.6 km/s, 0.78 ps, 1.8%; branch 6 at q = (0, 1/3, 1/3), ×4, 48 cm⁻¹, 2.4 km/s, 1.2 ps, 1.6%; branch 3 at q = (1/5, 1/3, 0), ×4, 33 cm⁻¹, 1.9 km/s, 1.2 ps, 1.4%; branch 1 at q = (1/5, 0, 1/3), ×4, 30 cm⁻¹, 2.3 km/s, 0.80 ps, 1.4%. The modes nearest Γ also stand for the longer waves that the mesh misses, so their shares, and those of the lowest frequencies, depend on the mesh. The four-phonon rates are sampled at random, so the lifetime and share of a mode that is scattered mostly that way can be far off.", "It would be 11% higher without four-phonon scattering, the same with one isotope of each element, and the same by relaxation times. Tunnelling between modes gives 84% of it, or 0.67 W/(m K), which is left out of the shares of the heat above. Our own correction for the longest sound waves, which phono3py's mesh samples poorly, gives 2% of the conductivity. In grains of 100 nm, whose walls scatter every phonon, it is 0.80 W/(m K), or 100% as much. That includes 0.67 W/(m K) of tunnelling, which was calculated again with the walls' scattering added to the modes' widths. Of the heat in those grains, tunnelling aside, half is carried below 74 cm⁻¹ and nine tenths below 319, and the lowest three branches carry 21%. With tunnelling, the conductivity within such a grain is 0.82 W/(m K) along a, 0.81 along b and 0.76 along c. Tunnelling isn't calculated again for the mean values without four-phonon scattering and with one isotope of each element, but is held at 0.67 W/(m K).", "By the fitted force constants, the lowest optical mode at Γ is 18 cm⁻¹, with 83% of its kinetic energy on F (40% on F2 and 29% on F1) and 12% on Sr; and the lowest mode of the waves that double the cell, at the zone-boundary point q = (1, 0, 0) ≡ (0, 1, 0), is 19 cm⁻¹, with 72% of its kinetic energy on F (39% on F2 and 21% on F1) and 19% on Sr (12% on Sr3). Under 40 cm⁻¹ the fit can be off by tens of cm⁻¹, and can hide a weak instability. A mode can be low because its atoms are heavy, so these shares needn't show which atom is held most loosely.", "At 600 K its phonons are strongly damped. Heat then also shifts their frequencies, which is left out, and can change the value by a third or more.", "In its harmonic spectrum, by frozen waves, a mode at Γ or on the zone's boundary is too soft, beside the calculation's noise, to be sure of its frequency or that it's real."]}, "run_times": {"this_property": ["Drawing of randomly displaced supercells: 4 s on 4 vCPUs (AMD EPYC).", "r²SCAN single point, 40 runs: from 7 s (138 atoms, 1 k-point) to 2.9 min (230 atoms, 4 k-points) on 16 vCPUs, summing to 25 min.", "r²SCAN DFPT permittivity and Born charges with their ground state (46 atoms, 18 k-points, further k-points of its own for the field's response): 44 s on 16 vCPUs (Intel Xeon).", "phono3py and FourPhonon, phonon Boltzmann transport with three-phonon scattering and randomly sampled four-phonon processes, after a fit of force constants to given forces (46 atoms, 90 three-phonon q-points): 8.4 min on 16 vCPUs (AMD EPYC).", "Together these used 9.0 vCPU-hours."]}}